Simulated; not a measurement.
{"formula": "NaCrSi2O6", "space_group": "C2/c", "property": "relaxed structure and ground state", "method": {"name": "vdW-DF3-opt2", "program": "VASP 6.6.1", "in_general": "The crystal is relaxed with density functional theory in VASP, a plane-wave PAW code, using vdW-DF3-opt2, a nonlocal van der Waals functional, with spin. DFT starts from a learned potential's guess (PET-MAD or PET-OMat) where that lies near the starting structure, and from the starting structure too where the guess goes far. A few collinear magnetic orders are tried wherever a moment survives, and the relaxation keeps the starting symmetry unless such an order lowers it. All this is at 0 K, for perfectly ordered crystals, without zero-point energy, spin–orbit coupling or a Hubbard U. VASP gives the energies, forces and stresses, and our own optimiser moves the atoms and the cell, with the stress corrected for the finite cutoff.", "caveats": ["This functional's exchange is a GGA's, which makes a magnetic insulator's gap far too narrow, or closes it. In our test rev-vdW-DF2 gave NiCl₂ 1.0 eV, where HSE06 gave 4.2."]}, "notes": ["This functional's exchange is a GGA's, which makes a magnetic insulator's gap far too narrow, or closes it. In our test rev-vdW-DF2 gave NiCl₂ 1.0 eV, where HSE06 gave 4.2."], "caution": "Some of these results are doubtful; see the notes after them.", "values": {"volume_Å3_per_atom": 10.54, "density_g_per_cm3": 3.58, "formation_energy_eV_per_atom": -2.622, "band_gap_eV": 2.12, "least_direct_gap_eV": 2.12, "magnetic_order": "antiferromagnetic", "net_spin_moment_μB_per_formula_unit": 0.0, "largest_atomic_spin_moment_μB": 2.34}, "structure": {"cell": {"a": 9.623, "b": 8.699, "c": 5.278, "beta": 107.35}, "sites": [["Na", "4e", 0, 0.1992, 0.25], ["Cr", "4e", 0, 0.5911, 0.25], ["Si", "8f", 0.2073, 0.0927, 0.7674], ["O", "8f", 0.1135, 0.419, 0.1368], ["O", "8f", 0.1393, 0.2614, 0.6928], ["O", "8f", 0.1452, 0.0121, 0.9943]], "relaxed_in": "vdW-DF3-opt2", "starting_structure": "a measured one from the Crystallography Open Database", "before_relaxation": {"space_group": "C2/c", "cell": {"a": 9.572, "b": 8.709, "c": 5.268, "beta": 107.5}, "sites": [["Na", "4e", 0, 0.2001, 0.25], ["Cr", "4e", 0, 0.5923, 0.25], ["Si", "8f", 0.2074, 0.0918, 0.7657], ["O", "8f", 0.1137, 0.4216, 0.1366], ["O", "8f", 0.1395, 0.2589, 0.6967], ["O", "8f", 0.1471, 0.0095, 0.9908]]}}, "measured": ["Measured at an unlisted temperature: a = 9.572 Å, b = 8.709 Å, c = 5.268 Å and β = 107.50° (Origlieri et al., American Mineralogist 88, 1025, 2003; COD 9003044). The relaxed volume is 0.7% larger. In the measured cell, the relaxed fractional coordinates put every atom within 0.04 Å of its measured place."], "notes_on_the_results": {"notes": ["Relaxed NaCrSi₂O₆: space group C2/c, 20 atoms in the primitive cell, 10.54 Å³ per atom, 3.58 g/cm³", "Neighbours: Na has 8 O (6 at 2.37 to 2.43 and 2 at 2.75 Å). Cr has 6 O (2 at 1.94, 2 at 2.01 and 2 at 2.04 Å) [CrO₆ octahedron, angles 81 to 97°]. Si has 4 O (1 at 1.61, 2 at 1.65 and 1 at 1.66 Å) [SiO₄ tetrahedron, angles 106 to 116°]. O1 has 1 Si at 1.65 Å, 2 Cr at 2.01 and 2.04 Å and 1 Na at 2.37 Å. O2 has 1 Si at 1.61 Å, 1 Cr at 1.94 Å (Si–O–Cr 144°) and 1 Na at 2.38 Å. O3 has 2 Si at 1.65 and 1.66 Å (139° apart) and 2 Na at 2.43 and 2.75 Å. The shortest Na–Si distance is 3.01 Å, Cr–Cr 3.08 Å, Si–Si 3.09 Å, Cr–Si 3.18 Å and Na–Cr 3.21 Å.", "Formation energy: −2.622 eV per atom, from bcc Na (space group Im-3m), antiferromagnetic bcc Cr (space group Im-3m), Si (space group Fd-3m) and O₂ molecules.", "Magnetism: antiferromagnetic, with no net moment. Spins are opposed in all of the Cr–Cr pairs at 3.08 Å. The spins form alternating (001) layers, 2.5 Å apart. The moments within atomic spheres, whose radii are about 0.4 of each atom's shortest bond and so grow with it, are Cr ±2.34 μB.", "This is the lowest state found from 11 collinear starts. On the structure relaxed from parallel spins, rougher runs with fewer k-points give the states these energies in meV per Cr, by the share of Cr–Cr pairs that are opposed: all at 3.09 Å, half at 5.48 Å and half at 6.49 Å, −2.6; this order (all at 3.09 Å, all at 5.48 Å and none at 6.49 Å), −2.5; half at 3.09 Å, half at 5.48 Å and all at 6.49 Å, −2.4; half at 3.09 Å, all at 5.48 Å and half at 6.49 Å, −1.7; parallel, 0. With each relaxed and with the full k-points, this state lies 3.8 meV per Cr below parallel spins. The order that is lowest in the list has no final run to set against this one, so the pattern of the opposed spins is in doubt. The list leaves out further states, from −1.5 up.", "Band gap (vdW-DF3-opt2): 2.12 eV, direct, at a point near k = (0.04, 0, 0.41). The valence bands are as high at the zone-boundary point k = (0, 0, 0.5), to within 0.01 eV. Here k is in the reciprocal axes of the conventional cell."], "on_the_method": {"caveats": ["The order that is lowest in the list has no final run to set against this one, so the pattern of the opposed spins is in doubt."]}}, "run_times": {"this_calculation": ["VASP, vdW-DF3-opt2 single point, 17 runs: from 27 s (20 atoms, 24 k-points, spin-polarised, light settings) to 5.6 min (20 atoms, 96 k-points, spin-polarised) on 32 vCPUs (AMD EPYC), summing to 37 min.", "The learned potential PET-OMat, finite-difference Hessian to precondition DFT's relaxation, 2 runs (20 atoms): 9 to 10 s each on 4 vCPUs.", "VASP, vdW-DF3-opt2 relaxation, 2 runs (20 atoms, spin-polarised): 2.3 min (24 k-points, 4 steps) and 2.9 min (30 k-points, 3 steps) on 32 vCPUs (AMD EPYC).", "VASP, vdW-DF3-opt2 single point with band energies (20 atoms, 96 k-points, bands at 173 k-points, spin-polarised): 6.7 min on 32 vCPUs (AMD EPYC).", "Together these used 26 vCPU-hours."]}}